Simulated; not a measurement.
{"material": "amorphous Hf₇₀Ta₁₆Si₁₄ oxide", "nominal_atomic_percent": {"Hf": 22.73, "O": 67.53, "Si": 4.55, "Ta": 5.19}, "how_its_cells_were_made": "The learned potential PET-MAD-S 1.6 cooled 6 melts of about 100 atoms (starting temperature 4300 to 4400 K) at 94 to 97 K/ps, with its pressure corrected to DFT's, to 45% of their starting temperature, and then to 300 K in a few ps. VASP, in r²SCAN+rVV10 without spin, then relaxed each glass's atoms and volume at 0 K. Springs kept the hot anions from pairing. So fast a quench leaves more disorder than a real glass has, and the composition may really crystallise or unmix.", "cell": "Number 3 of 6. One cell's values scatter about the glass's.", "atoms_in_the_cell": {"Hf": 22, "O": 67, "Si": 4, "Ta": 6}, "structure": {"method": "A learned potential's quench, last relaxed in r²SCAN+rVV10 by our DFT code.", "cubic_cell_side_angstrom": 10.718, "positions_angstrom": {"Hf": [[2.53, 7.02, 0.44], [2.53, 9.15, 8.11], [3.76, 10.72, 0.29], [0.68, 3.3, 6.98], [4.53, 1.81, 8.69], [8.23, 6.87, 10.53], [1.0, 5.77, 5.01], [1.43, 2.99, 3.16], [9.37, 9.25, 8.35], [2.87, 5.76, 8.04], [6.32, 7.44, 7.53], [8.59, 9.53, 1.26], [0.49, 4.32, 10.27], [9.25, 1.98, 1.54], [7.84, 1.83, 7.4], [3.84, 5.47, 3.43], [3.93, 8.34, 5.08], [1.4, 10.3, 2.42], [3.47, 3.78, 0.77], [9.21, 5.43, 7.85], [0.32, 0.91, 9.7], [6.24, 3.57, 4.58]], "O": [[2.54, 5.05, 10.02], [4.83, 7.46, 3.17], [9.21, 0.6, 8.4], [2.15, 4.8, 6.42], [1.73, 8.23, 1.88], [5.47, 10.04, 4.56], [6.56, 3.23, 6.55], [6.37, 6.54, 0.93], [4.83, 4.79, 5.01], [1.63, 10.59, 0.35], [1.2, 1.37, 6.69], [0.68, 9.89, 8.65], [0.4, 7.82, 4.34], [8.79, 9.29, 4.73], [1.75, 5.07, 3.28], [0.59, 10.34, 4.76], [8.4, 5.13, 1.51], [4.81, 8.85, 8.22], [7.84, 0.93, 5.59], [2.95, 7.51, 6.88], [0.56, 3.55, 4.97], [10.32, 9.33, 2.4], [7.11, 8.96, 2.74], [2.78, 9.98, 6.21], [3.96, 2.0, 10.6], [3.46, 3.4, 2.79], [2.24, 7.47, 9.24], [7.14, 5.53, 7.14], [0.63, 4.93, 8.3], [3.22, 0.17, 8.91], [8.35, 7.3, 8.37], [1.2, 2.56, 8.98], [6.53, 2.57, 8.89], [5.71, 1.74, 3.87], [4.05, 8.54, 0.5], [7.03, 8.74, 0.18], [9.98, 2.72, 10.54], [7.39, 2.7, 1.15], [9.47, 8.61, 10.23], [8.18, 0.52, 2.68], [0.35, 1.29, 2.55], [4.93, 6.1, 8.32], [5.71, 7.73, 5.78], [4.18, 3.67, 8.0], [5.58, 0.12, 9.86], [2.61, 1.37, 4.48], [10.13, 5.88, 6.25], [7.33, 5.09, 9.64], [2.81, 6.81, 4.54], [10.34, 8.69, 6.69], [3.03, 0.92, 2.02], [5.13, 10.37, 1.89], [10.07, 3.54, 2.56], [8.01, 4.25, 4.06], [0.69, 6.16, 0.97], [9.01, 7.48, 1.61], [5.73, 4.43, 2.53], [5.67, 0.65, 7.4], [10.0, 5.92, 3.5], [7.24, 9.42, 7.99], [3.7, 5.77, 1.4], [9.71, 5.67, 9.87], [9.55, 0.35, 0.38], [9.3, 3.31, 7.41], [1.55, 3.36, 1.07], [5.2, 4.22, 10.39], [3.07, 9.68, 3.67]], "Si": [[1.81, 0.43, 5.57], [5.83, 10.11, 8.43], [9.06, 4.73, 2.96], [10.35, 9.03, 5.14]], "Ta": [[7.37, 10.45, 4.21], [6.65, 4.38, 0.92], [0.02, 7.35, 2.35], [4.31, 0.52, 3.42], [6.03, 4.4, 8.27], [5.68, 8.2, 1.63]]}}, "density": {"method": "The volume that VASP's r²SCAN+rVV10 gave after the learned potential's quench.", "known_error": "It was 4% from the measured density (root mean square) in 45 oxide glasses and dense films.", "g_per_cm3": 8.36}, "thermal_conductivity": {"method": "Calculated by the harmonic theory of Allen and Feldman, in r²SCAN+rVV10 without spin, by our plane-wave PAW DFT code. That relaxed the cell's atoms again at its volume, to 0.003 eV/Å, and found its force constants by perturbation theory, at 500 eV and Γ. They were interpolated to 4×4×4 wavevectors, with the long-ranged forces of the Born charges. A mode's diffusivity sums its couplings to the others by the heat flux, and we gave that sum's delta function a Gaussian's standard deviation of 1.2 meV, which is four spacings of the lower half of the modes. The modes have Bose–Einstein statistics, and the structure is frozen at every temperature. Anharmonicity, the long free paths of sound waves, any electrons' heat and a film's interfaces are left out.", "known_error": "It usually reads low, and it failed its check on films. For about 55 bulk oxide glasses at room temperature, it gave a median 0.8 of the measured value, and 0.65 to 1.1 for eight in ten. About a quarter of those were measured as diffusivities, which we multiplied by our own heat capacities. For 19 oxide and nitride films the median was 0.8 too, but that range was 0.5 to 1.6, and it predicted the changes between one laboratory's films no better than assuming none. In–Zn and In–Ga–Zn oxides read 0.45 to 0.75, and no oxide of Hf or Zr could be checked. Other temperatures are nearly unchecked, and the cold values can be much lower still, as Si₃N₄'s was at 100 K.", "at_300_k_w_per_m_k": 0.749, "along_x_y_and_z_at_300_k_w_per_m_k": [0.72, 0.822, 0.706], "by_temperature_w_per_m_k": {"100 K": 0.362, "150 K": 0.503, "200 K": 0.611, "250 K": 0.691, "300 K": 0.749, "400 K": 0.823, "500 K": 0.865, "600 K": 0.891}}, "dielectric_response": {"method": "Perturbation theory in r²SCAN+rVV10 by our DFT code, on a shifted 2×2×2 mesh, with the ions' part from the harmonic modes at Γ. One soft mode can dominate that part in a cell.", "known_error": "These weren't themselves checked against measurements. In 356 oxide cells both constants were a median 2% above those of a method in VASP, whose static constant erred by about 25% against measured oxides. That one was 1.6 to 1.8 times too high for five of nine films with much La or Zr, and only 0.4 to 0.6 of the four highest measured constants, those of Nb₂O₅, SrTa₂O₆, LaLuO₃ and a bismuth borate.", "electronic_dielectric_constant": 4.16, "static_dielectric_constant": 17.1, "mean_born_charges_e": {"Hf": 5.0, "O": -2.38, "Si": 3.65, "Ta": 5.79}}, "run_times": ["r²SCAN+rVV10 relaxation, perturbation theory with a field and Allen–Feldman sums in our DFT code (99 atoms): 751 s on 16 vCPUs (AMD EPYC)."]}